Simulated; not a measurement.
{"formula": "AuAlCr4S8", "space_group": "F-43m", "property": "lattice thermal conductivity", "of": {"temperature_K": 600}, "method": {"name": "the phonons' Boltzmann equation with three-phonon, four-phonon and isotope scattering but none by spins, and wave-like tunnelling between branches, on forces from r²SCAN", "program": "The DFT code, phono3py 4.13 and FourPhonon 1.3, with our own scripts for the force constants", "known_error": "In our test of r²SCAN near 300 K on 44 crystals that are bonded in three dimensions, it lay typically 13% above single crystals' measured values and 50% above polycrystals', and one in ten was off by a factor of 2. None of those was a metal or a magnet, or held hydrogen."}, "notes": ["The crystal is taken as perfectly ordered, and any mixing of its elements on one kind of site, as in a solid solution, would usually lower the conductivity, and greatly if their masses differ widely.", "The conductivity is a mean over directions, for the perfect lattice as it is at 0 K, whether or not that survives to this temperature.", "The force constants were fitted to the forces in 28 randomly displaced supercells, with Born charges found by perturbation theory with PBEsol+U, on the crystal as relaxed in that, with a U of 2.8 eV on Cr.", "The strongest bonds set the cubic forces' share, which says little of a loosely held atom.", "The carriers' medians are weighted by the heat that each mode carries, and that of the free path needn't be the product of the other two. These medians follow whichever modes still carry the heat, so more scattering can raise them.", "Branches are counted from the lowest at each wavevector.", "The phonons' mesh has 729 wavevectors, and a listed mode's share of the heat is that of all its equivalent wavevectors together. The modes nearest Γ also stand for the longer waves that the mesh misses, so their shares, and those of the lowest frequencies, depend on the mesh. The four-phonon rates are sampled at random, so the lifetime and share of a mode that is scattered mostly that way can be far off.", "Tunnelling between branches is in the conductivity, and is left out of the shares of the heat and of the medians.", "The heat capacity and the diffusivity too are the vibrations' alone.", "Wavevectors q are in the reciprocal axes of the conventional cell.", "The values leave out spin–orbit coupling.", "The remaining notes are on the crystal's structure and ground state.", "r²SCAN can choose the wrong magnetic order, or give one to a crystal that really has none."], "caution": "The crystal's structure or ground state is in some doubt; see the notes after the results.", "structure": {"cell": {"a": 10.063}, "sites": [["Au", "4a", 0, 0, 0], ["Al", "4c", 0.25, 0.25, 0.25], ["Cr", "16e", 0.6276, 0.6276, 0.6276], ["S", "16e", 0.3817, 0.3817, 0.3817], ["S", "16e", 0.8614, 0.8614, 0.8614]], "relaxed_in": "r²SCAN", "starting_structure": "a guess, made by putting other elements into another crystal's structure, and relaxing or resizing it with learned potentials"}, "values": {"conductivity_W_per_m_K": 1.9, "isotopically_pure_conductivity_W_per_m_K": 1.9, "conductivity_in_100_nm_grains_W_per_m_K": 1.4, "frequency_below_which_heat_is_carried_in_100_nm_grains_cm-1": {"50%": 108, "90%": 228}, "percent_of_heat_by_the_lowest_three_branches_in_100_nm_grains": 33, "lattice_thermal_diffusivity_mm2_per_s": 0.85, "isochoric_heat_capacity_MJ_per_m3_K": 2.2, "heat_carriers": {"median_free_path_nm": 7.5, "median_speed_km_per_s": 2.4, "median_lifetime_ps": 4.1, "percent_of_heat_capacity_that_carries_half_the_heat": 0.96}, "frequency_below_which_heat_is_carried_cm-1": {"50%": 51, "90%": 217}, "percent_of_heat_by_frequency_cm-1": {"0 to 25": 30, "25 to 50": 20, "50 to 75": 1, "75 to 100": 9, "100 to 125": 8, "125 to 150": 7, "150 to 175": 6, "175 to 200": 4, "200 to 225": 6, "225 to 250": 4, "over 250": 4}, "percent_of_heat_by_branch": {"1": 21, "2": 22, "3": 8, "4": 5, "5": 7, "6": 6, "7 to 42": 31}, "modes_that_carry_the_most_heat": [{"branch": 1, "at": "q = (1/9, 1/9, 1/9)", "equivalent_wavevectors": 8, "frequency_cm-1": 18, "speed_km_per_s": 2.7, "lifetime_ps": 70, "percent_of_heat": 10.1}, {"branch": 2, "at": "q = (1/9, 1/9, 1/9)", "equivalent_wavevectors": 8, "frequency_cm-1": 18, "speed_km_per_s": 2.7, "lifetime_ps": 70, "percent_of_heat": 10.1}, {"branch": 3, "at": "q = (1/9, 1/9, 1/9)", "equivalent_wavevectors": 8, "frequency_cm-1": 36, "speed_km_per_s": 4.6, "lifetime_ps": 12, "percent_of_heat": 5.0}, {"branch": 2, "at": "q = (2/9, 0, 0)", "equivalent_wavevectors": 6, "frequency_cm-1": 22, "speed_km_per_s": 2.7, "lifetime_ps": 47, "percent_of_heat": 4.8}, {"branch": 1, "at": "q = (2/9, 0, 0)", "equivalent_wavevectors": 6, "frequency_cm-1": 22, "speed_km_per_s": 2.7, "lifetime_ps": 47, "percent_of_heat": 4.8}, {"branch": 2, "at": "q = (1/3, 1/9, 1/9)", "equivalent_wavevectors": 24, "frequency_cm-1": 33, "speed_km_per_s": 2.2, "lifetime_ps": 11, "percent_of_heat": 2.4}, {"branch": 2, "at": "q = (2/9, 2/9, 0)", "equivalent_wavevectors": 12, "frequency_cm-1": 30, "speed_km_per_s": 2.4, "lifetime_ps": 18, "percent_of_heat": 2.4}, {"branch": 3, "at": "q = (2/9, 0, 0)", "equivalent_wavevectors": 6, "frequency_cm-1": 39, "speed_km_per_s": 4.3, "lifetime_ps": 8.0, "percent_of_heat": 2.0}], "heat_capacity_weighted_anharmonic_linewidth_percent_of_frequency": 2.5, "cubic_forces_at_classical_thermal_displacements_percent_of_harmonic": 24, "four_phonon_percent_of_heat_carrying_phonons_scattering": 21, "tunnelling_percent_of_conductivity": 13}, "ground_state": {"method": "r²SCAN", "program": "dft", "energy_above_hull_meV_per_atom": 12, "magnetic_order": "antiferromagnetic"}, "notes_on_the_results": {"notes": ["The forces are those of the antiferromagnetic state that was calculated, at 0 K. Its spins then have less symmetry than the crystal, so the fit averages the force constants over their domains, and misses the harmonic forces by 2.5%. Heat that the spins carry is left out, and so is their scattering of phonons. That scattering would lower the lattice's part, above all where the spins are disordered. In our test at 300 K, MnF₂, MnO and MnTe, and NiO and Fe₂O₃ with a U, came out at 0.7 to 1.4 times their measured conductivities, but Cr₂O₃ at 3.4 times.", "The conductivity would be 25% higher without four-phonon scattering, and unchanged in the relaxation-time approximation.", "Our own correction for the longest sound waves, which phono3py's mesh samples poorly, gives 14% of the conductivity.", "The grains' walls are taken to scatter every phonon. The conductivity in grains includes 0.24 W/(m K) of tunnelling, which was calculated again with the walls' scattering added to the modes' widths.", "Tunnelling isn't calculated again for the mean values without four-phonon scattering and with one isotope of each element, but is held at 0.24 W/(m K).", "By the fitted force constants, the lowest optical mode at Γ is 66 cm⁻¹, with 68% of its kinetic energy on Au, 17% on S and 14% on Cr; and the lowest mode of the waves that double the cell, at L, is 48 cm⁻¹, moving the atoms mostly across the wavevector, with 84% of its kinetic energy on Au. A mode can be low because its atoms are heavy, so these shares needn't show which atom is held most loosely.", "A separate calculation of its harmonic spectrum, by frozen waves, found no imaginary mode at its own wavevectors.", "The remaining notes are on the crystal's structure and ground state.", "In its magnetic order, a distortion strains the crystal by up to 0.3%, which is averaged out in the structure that is given.", "Without a U, the gap in r²SCAN of a compound with moments on an open d shell can be several times too narrow."]}, "run_times": {"this_property": ["Drawing of randomly displaced supercells: 1 s on 4 vCPUs (AMD EPYC).", "r²SCAN single point, 32 runs (spin-polarised): from 23 s (84 atoms, 4 k-points) to 3.0 min (140 atoms, 12 k-points) on 16 vCPUs (AMD EPYC), summing to 34 min.", "PBEsol+U single point, 2 runs (28 atoms, spin-polarised): 39 s (36 k-points) and 52 s (72 k-points) on 4 vCPUs (AMD EPYC).", "PBEsol+U relaxation (28 atoms, 36 k-points, spin-polarised, 5 steps): 22 s on 16 vCPUs (AMD EPYC).", "PBEsol+U single point with band energies, 2 runs (28 atoms, 72 k-points, spin-polarised): 16 s (bands at 15 k-points) and 37 s (bands at 29 k-points) on 16 vCPUs (AMD EPYC).", "PBEsol+U DFPT permittivity and Born charges with their ground state (28 atoms, 54 k-points, further k-points of its own for the field's response, spin-polarised): 69 s on 16 vCPUs (AMD EPYC).", "phono3py and FourPhonon, phonon Boltzmann transport with three-phonon scattering and randomly sampled four-phonon processes, after a fit of force constants to given forces (14 atoms, 729 three-phonon q-points): 1.9 min on 16 vCPUs (AMD EPYC).", "Together these used 10 vCPU-hours."]}}